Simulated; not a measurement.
{"formula": "Sr3NiPtO6", "space_group": "R-3c", "property": "lattice thermal conductivity", "of": {"temperature_K": 600}, "method": {"name": "the phonons' Boltzmann equation with three-phonon, four-phonon and isotope scattering but none by spins, and wave-like tunnelling between branches, on forces from r²SCAN+U", "program": "The DFT code, phono3py 4.13 and FourPhonon 1.3, with our own scripts for the force constants", "known_error": "In our tests near 300 K, some in PBEsol, crystals that were too anharmonic for this method or had imaginary modes came out at 0.3 to 4 times the measured value."}, "notes": ["The crystal is taken as perfectly ordered, and any mixing of its elements on one kind of site, as in a solid solution, would usually lower the conductivity, and greatly if their masses differ widely.", "The forces are those of the ferromagnetic state that was calculated, at 0 K. Heat that the spins carry is left out, and so is their scattering of phonons. That scattering would lower the lattice's part, above all where the spins are disordered. In our test at 300 K, MnF₂, MnO and MnTe, and NiO and Fe₂O₃ with a U, came out at 0.7 to 1.4 times their measured conductivities, but Cr₂O₃ at 3.4 times.", "Wavevectors q are in the reciprocal axes of the conventional cell.", "The values leave out spin–orbit coupling.", "The remaining notes are on the crystal's structure and ground state.", "In our tests on oxides of divalent Mn or Ni, the gap in r²SCAN with a U was mostly too narrow, by up to 1.8 eV.", "With spin–orbit coupling a gap in r²SCAN+U is usually too narrow, so it needn't be nearer the real one than the gap without.", "r²SCAN+U can choose the wrong magnetic order, or give one to a crystal that really has none."], "caution": "Some of these results are doubtful; see the notes after them.", "structure": {"cell": {"a": 9.589, "c": 11.201}, "sites": [["Sr", "18e", 0.3649, 0, 0.25], ["Ni", "6a", 0, 0, 0.25], ["Pt", "6b", 0, 0, 0], ["O", "36f", 0.0257, 0.1744, 0.3852]], "relaxed_in": "r²SCAN+U (U = 2.4 eV on Ni)", "starting_structure": "a calculated one from the Materials Project"}, "values": {"conductivity_W_per_m_K": null}, "ground_state": {"method": "r²SCAN+U", "program": "dft", "energy_above_hull_meV_per_atom": 0, "magnetic_order": "ferromagnetic", "kind_of_order_is_decided_in_this_method": false}, "notes_on_the_results": {"notes": ["The conductivity isn't settled, since at 600 K the calculated widths of its phonons are on average 9.8% of their frequencies, and we trust this perturbation theory only up to 8%. The fitted force constants give no imaginary phonon.", "The solution itself came to 1.79 W/(m K), as a mean over directions. That and the figures below may be far off, and count as no values. In our tests, crystals that were too anharmonic mostly came out at 0.4 to 0.9 times their measured conductivities, but CuI at 4 times. The force constants were fitted to the forces in 64 randomly displaced supercells, with Born charges found by perturbation theory with PBEsol+U, on the crystal as relaxed in that, with a U of 6.2 eV on Ni.", "By direction, the solution came to 1.62 W/(m K) in the plane of a and b, and 2.13 along c.", "The heat capacity is 2.91 MJ/(m³ K). In displacements as large as classical thermal motion's, the cubic forces are 22% of the harmonic ones. The strongest bonds set that figure, which says little of a loosely held atom. Over all the modes, most of which carry little heat, the phonons' widths are on average 9.8% of their frequencies. Four-phonon collisions make 13% of the scattering of those that carry the heat.", "Half of the heat is carried by phonons below 58 cm⁻¹, and nine tenths below 217, in a spectrum that reaches 639 and whose widest gap runs from 460 to 534. Half is carried by free paths of over 9.2 nm, in modes that hold 0.69% of the heat capacity. Half is carried by phonons that are faster than 2.9 km/s, and half by those that live longer than 2.6 ps. These medians follow whichever modes still carry the heat, so more scattering can raise them.", "By frequency, in steps of 100 cm⁻¹ from zero, the shares of the heat are 77, 12, 2, 2, 0 and 6%, with 1% above 600. By branch, counted from the lowest at each wavevector, the first 6 carry 19, 27, 28, 4, 2 and 1%, and the other 60 together 20%.", "These are the 8 modes with the largest shares of the heat on this mesh of 375 wavevectors, each with its number of equivalent wavevectors, its frequency, speed and lifetime, and their joint share: branch 3 at q = (1/5, 0, 0), ×6, 43 cm⁻¹, 5.3 km/s, 8.6 ps, 8.7%; branch 2 at q = (1/5, 0, 0), ×6, 24 cm⁻¹, 3.0 km/s, 12 ps, 4.1%; branch 2 at q = (1/5, 0, 1/5), ×6, 32 cm⁻¹, 3.3 km/s, 12 ps, 3.6%; branch 3 at q = (0, 1/5, 1/5), ×6, 52 cm⁻¹, 5.0 km/s, 4.6 ps, 3.3%; branch 2 at q = (0, 1/5, 1/5), ×6, 33 cm⁻¹, 3.3 km/s, 10 ps, 3.2%; branch 3 at q = (0, 0, 1/5), ×2, 35 cm⁻¹, 5.8 km/s, 10 ps, 3.2%; branch 3 at q = (1/5, 0, 1/5), ×6, 54 cm⁻¹, 5.1 km/s, 3.2 ps, 2.5%; branch 1 at q = (1/5, 0, 0), ×6, 23 cm⁻¹, 2.8 km/s, 7.5 ps, 2.1%. The modes nearest Γ also stand for the longer waves that the mesh misses, so their shares, and those of the lowest frequencies, depend on the mesh.", "It would be 12% higher without four-phonon scattering, the same with one isotope of each element, and the same by relaxation times. Tunnelling between modes gives 32% of it, or 0.58 W/(m K), which is left out of the shares of the heat above. Our own correction for the longest sound waves, which phono3py's mesh samples poorly, gives 10% of the conductivity. In grains of 100 nm, whose walls scatter every phonon, it is 1.61 W/(m K), or 90% as much. Of the heat in those grains, tunnelling aside, half is carried below 66 cm⁻¹ and nine tenths below 319, and the lowest three branches carry 70%. With the bulk crystal's tunnelling, the conductivity within such a grain is 1.44 W/(m K) along a, 1.44 along b and 1.95 along c. Tunnelling isn't calculated again for the mean values without four-phonon scattering, with one isotope of each element and in grains, but is held at 0.58 W/(m K).", "By the fitted force constants, the lowest optical mode at Γ is 113 cm⁻¹, moving the atoms mostly perpendicular to c, with 57% of its kinetic energy on Sr and 40% on Ni; and the lowest mode of the waves that double the cell, at q = (1/2, 0, 1/2), is 69 cm⁻¹, moving the atoms mostly perpendicular to c, with 47% of its kinetic energy on Sr, 27% on Pt, 14% on O and 12% on Ni.", "At 600 K its phonons are strongly damped. Heat then also shifts their frequencies, which is left out, and can change the value by a third or more.", "A separate calculation of its harmonic spectrum, by frozen waves, found no imaginary mode at its own wavevectors.", "The remaining notes are on the crystal's structure and ground state.", "The magnetic order is undecided, since the lowest states are too close to rank with confidence.", "The gap depends on the order: in r²SCAN+U and on the same k-points, another state, with opposed spins and no net moment, has a gap that is 0.13 eV wider."]}, "run_times": {"this_property": ["Drawing of randomly displaced supercells: 3 s on 4 vCPUs (Intel Xeon).", "r²SCAN+U single point, 68 runs (spin-polarised): from 21 s (66 atoms, 4 k-points) to 3.9 min (110 atoms, 4 k-points) on 16 vCPUs (AMD EPYC), summing to 60 min.", "PBEsol+U single point, 2 runs (22 atoms, spin-polarised): 13 s (32 k-points) and 24 s (128 k-points) on 4 vCPUs (AMD EPYC).", "PBEsol+U relaxation (22 atoms, 32 k-points, spin-polarised, 6 steps): 23 s on 4 vCPUs (AMD EPYC).", "PBEsol+U single point with band energies, 3 runs (22 atoms, 128 k-points, spin-polarised): from 16 s (bands at 32 k-points) to 17 s (bands at 43 k-points) on 16 vCPUs (AMD EPYC), summing to 49 s.", "PBEsol+U DFPT permittivity and Born charges with their ground state (22 atoms, 54 k-points, 96-point k-mesh for the field's response in a reduced basis, spin-polarised): 3.6 min on 16 vCPUs (AMD EPYC).", "phono3py and FourPhonon, phonon Boltzmann transport with three-phonon scattering and randomly sampled four-phonon processes, after a fit of force constants to given forces (22 atoms, 375 three-phonon q-points): 5.7 min on 16 vCPUs (Intel Xeon).", "Together these used 19 vCPU-hours."]}}